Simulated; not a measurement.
{"material": "amorphous SiO₂/largely crystalline HfO₂ with an oxide layer of 50% Ag and 50% Ge", "family": "dipole layers between amorphous silica and largely crystalline hafnia", "design": {"dopant": "Ag", "codopant": "Ge", "share": 50}, "added_cations_1e14_per_cm2": {"Ag": 3.63, "Ge": 3.63}, "method": "Learned potentials made this structure. NEP89 quenched the two films, and PET-MAD relaxed them, and then, with every mass set to 25 u, melted the middle of the stack at 5000 K, held it at 3200 K for 4.5 ps, cooled it to 1400 K in 9 ps and then to 100 K, and relaxed it. r²SCAN at 500 eV (PAW, Γ point, dipole correction) then relaxed it for up to 12 steps, towards 0.12 eV/Å. Atoms tagged 0 stayed where the potentials put them, and those tagged 2 moved as one body. The undoped stacks' and crystalline oxides' values were calculated beforehand in the DFT code, with the same PAW files. A threshold shift is the vacuum step of a blank, which is the same stack with a layer of HfO₂, less this stack's.", "check_against_measurements": "This method missed its check: for six elements, differences between mean shifts were 0.32 V off, where 0.25 was allowed and predicting no change gives 0.44. That supports a large change's direction, and not its size. The other quantities are unchecked. No measured shift was compared for Ag. No measured shift was compared for Ge.", "limits": "There is no silicon channel, gate metal or fixed charge, and the layer was put at the interface by hand. The potentials have no explicit long-range electrostatics. PET-MAD's energies favour large dipoles more than r²SCAN's do, so it probably exaggerates differences between layers. The slab's free faces can set its gap. The melt's height is fixed by an assumed volume for each oxide, which the added thickness mostly repeats.", "note": "This is one small glass. Its step scatters from glass to glass by 0.6 to 1.2 V, depending on the layer, so only the mean of many is a prediction. A state's shares are as the DFT code divides it among the atoms, and another division would give other shares.", "zero_of_the_shifts": "The blank only adds HfO₂ to HfO₂, which should shift nothing, yet its vacuum step lies 0.26 ± 0.05 V from that of the stack with no layer, for an unknown cause. So the zero of these shifts is unsure by about that much, and those from the blank were mostly more negative than the measured ones.", "threshold_shift_of_all_cells_V": {"mean": -0.768, "standard_error": 0.079, "cells": 123, "mean_from_the_stack_with_no_layer": -0.512}, "r2SCAN": {"vacuum_step_hafnia_less_silica_eV": -0.33, "slab_gap_eV": 3.088, "highest_filled_state_shares": {"O": 0.43, "Si": 0.0, "Hf": 0.02, "Ag": 0.54, "Ge": 0.01}, "lowest_empty_state_shares": {"O": 0.45, "Si": 0.06, "Hf": 0.01, "Ag": 0.47, "Ge": 0.01}, "threshold_shift_V": -0.76, "largest_force_left_eV_per_angstrom": 0.101, "dopants": {"Ag": {"effective_coordination_number": 2.56, "oxygen_bond_angstrom": 2.269, "share_of_its_oxygens_on_Si": 0.22, "share_of_its_oxygens_on_Hf": 0.78}, "Ge": {"effective_coordination_number": 4.21, "oxygen_bond_angstrom": 1.782, "share_of_its_oxygens_on_Si": 0.06, "share_of_its_oxygens_on_Hf": 0.94}}, "Si_O_Si_bridges": 46, "oxygens_on_one_Si": 4, "O_O_bonds": 0}, "structure_from_the_learned_potentials": {"cell_angstrom": [10.5, 10.5, 29.0], "elements": "O O O Si O O Si Si O O O O O O Si O O Si Si O O O Si O O Si Si Si Si O O O Si Si O O O O O O O O O Si O Si O O O O O O Si Si Si O Si O Si O Si O O Si O Si Si O O O O O O O Hf Hf O O O Hf O O O Hf O Hf Hf O O O O Hf O Hf O O Hf O Hf O Hf O O Hf O Hf O O O O O O Hf O O O O Hf Hf Hf O O O O O Hf O Hf O O O Hf Hf Hf O O Hf O Hf O O O O O Ag Ag O O O Ge O O O Ge Ag Ge Ag O O Ge O O", "tags": "010101000100110001111001111100000010100001110011001100111000000011110011212111122111122221111111211112222122122221112211222111121211211221221121111111111111111111", "positions_angstrom": [[1.491, 1.993, 8.825], [2.207, 4.299, 10.276], [9.067, 2.102, 5.319], [4.838, 9.14, 11.726], [9.126, 8.83, 7.477], [2.505, 6.19, 12.081], [10.117, 4.784, 8.201], [3.852, 3.66, 6.488], [1.049, 8.034, 7.544], [3.561, 2.242, 10.432], [8.272, 7.332, 5.476], [5.706, 0.946, 8.046], [7.297, 2.289, 9.604], [0.478, 10.138, 8.729], [5.2, 6.271, 7.103], [8.322, 10.027, 5.282], [3.523, 3.583, 8.048], [0.813, 0.792, 9.76], [1.976, 4.682, 11.856], [8.394, 3.916, 11.555], [8.968, 9.315, 11.862], [2.605, 4.09, 5.576], [10.39, 8.672, 8.479], [3.054, 1.091, 13.033], [9.15, 6.51, 11.748], [7.287, 2.764, 11.18], [8.576, 0.229, 11.129], [9.567, 4.973, 11.328], [1.323, 4.971, 5.95], [8.034, 4.657, 5.673], [4.728, 7.453, 6.097], [4.507, 6.543, 8.55], [7.152, 0.854, 8.797], [3.943, 8.838, 6.393], [2.49, 7.756, 10.03], [4.949, 4.838, 6.398], [10.006, 4.869, 9.772], [9.481, 3.463, 7.497], [6.614, 1.457, 5.6], [8.233, 0.871, 7.578], [0.058, 4.29, 5.211], [7.604, 10.24, 9.879], [10.329, 10.184, 17.338], [3.888, 7.926, 9.234], [1.112, 4.947, 7.579], [1.286, 8.006, 5.931], [9.918, 1.023, 10.59], [1.928, 0.316, 10.828], [4.82, 10.1, 5.966], [6.773, 6.34, 7.364], [5.863, 3.424, 11.495], [9.976, 7.921, 9.814], [9.26, 3.594, 5.88], [5.319, 1.043, 6.456], [2.671, 3.03, 9.344], [5.037, 8.269, 10.333], [3.286, 0.999, 11.453], [9.29, 6.03, 7.562], [9.034, 8.709, 5.852], [0.013, 8.662, 5.203], [8.076, 6.075, 6.48], [2.578, 8.879, 5.542], [1.52, 6.485, 5.454], [8.101, 0.973, 5.955], [5.91, 9.103, 12.885], [2.265, 7.713, 11.651], [9.785, 7.973, 11.417], [0.765, 8.146, 12.088], [3.565, 8.89, 7.972], [4.25, 2.17, 6.06], [5.096, 0.408, 14.991], [6.037, 6.759, 14.067], [6.924, 5.364, 23.091], [9.474, 3.447, 16.599], [4.212, 5.601, 23.191], [3.058, 0.785, 15.005], [9.254, 1.647, 18.32], [0.995, 10.271, 19.669], [8.831, 8.083, 18.766], [4.329, 1.698, 23.23], [8.236, 0.249, 23.232], [7.746, 1.363, 11.969], [7.274, 3.856, 19.917], [6.878, 8.689, 17.928], [2.618, 0.744, 17.228], [6.994, 7.291, 22.404], [1.43, 3.557, 21.621], [5.29, 7.314, 23.623], [0.01, 3.481, 23.21], [8.407, 1.2, 20.874], [3.393, 8.619, 12.349], [10.401, 5.305, 16.33], [6.577, 3.556, 14.679], [6.974, 5.454, 15.259], [2.122, 3.545, 19.769], [1.013, 4.119, 15.162], [9.586, 9.071, 23.026], [6.671, 2.102, 17.288], [2.817, 5.149, 19.003], [3.452, 2.676, 15.404], [8.055, 3.315, 18.182], [8.052, 8.049, 23.797], [8.339, 6.174, 21.259], [9.202, 5.101, 22.784], [5.719, 1.948, 21.797], [9.987, 1.485, 16.234], [2.743, 2.107, 22.148], [4.922, 5.388, 21.376], [3.499, 5.549, 15.282], [2.358, 5.013, 22.627], [3.007, 10.49, 23.39], [8.511, 9.004, 21.315], [6.414, 3.869, 21.642], [5.046, 9.177, 18.426], [3.334, 9.492, 21.01], [2.814, 3.864, 12.962], [10.285, 6.761, 23.27], [4.202, 8.928, 22.86], [6.605, 1.711, 15.383], [2.693, 7.111, 16.263], [4.659, 3.648, 23.705], [5.52, 0.008, 23.35], [8.047, 3.288, 22.689], [8.837, 5.899, 15.268], [4.634, 4.403, 18.516], [9.203, 10.456, 19.441], [1.636, 5.595, 17.513], [9.413, 1.793, 22.567], [7.298, 10.221, 19.146], [0.234, 0.343, 23.177], [0.972, 0.767, 15.059], [5.6, 8.63, 14.833], [6.856, 0.108, 21.724], [3.596, 8.365, 19.346], [2.505, 6.762, 20.201], [2.905, 7.341, 23.086], [1.716, 0.211, 21.657], [3.643, 8.66, 15.349], [1.322, 6.818, 21.878], [5.827, 8.762, 21.457], [0.394, 1.807, 21.147], [0.145, 5.196, 21.219], [0.864, 8.787, 21.993], [6.657, 6.731, 19.137], [5.16, 4.769, 9.936], [4.38, 2.166, 17.846], [6.064, 6.985, 16.594], [0.391, 4.579, 12.162], [6.864, 4.731, 17.181], [5.636, 5.779, 17.955], [6.982, 9.352, 16.088], [4.017, 6.734, 18.067], [9.224, 5.271, 18.431], [2.694, 4.097, 14.726], [5.62, 5.207, 12.665], [1.469, 10.18, 17.966], [0.498, 9.095, 14.826], [0.871, 7.069, 15.557], [8.469, 1.117, 15.158], [8.473, 6.479, 19.444], [4.615, 0.13, 11.159], [2.207, 8.57, 17.913]]}, "structure_after_r2SCAN": {"cell_angstrom": [10.5, 10.5, 29.0], "elements": "O O O Si O O Si Si O O O O O O Si O O Si Si O O O Si O O Si Si Si Si O O O Si Si O O O O O O O O O Si O Si O O O O O O Si Si Si O Si O Si O Si O O Si O Si Si O O O O O O O Hf Hf O O O Hf O O O Hf O Hf Hf O O O O Hf O Hf O O Hf O Hf O Hf O O Hf O Hf O O O O O O Hf O O O O Hf Hf Hf O O O O O Hf O Hf O O O Hf Hf Hf O O Hf O Hf O O O O O Ag Ag O O O Ge O O O Ge Ag Ge Ag O O Ge O O", "tags": "010101000100110001111001111100000010100001110011001100111000000011110011212111122111122221111111211112222122122221112211222111121211211221221121111111111111111111", "positions_angstrom": [[1.491, 1.993, 8.825], [2.239, 4.296, 10.242], [9.067, 2.102, 5.319], [4.901, 9.098, 11.652], [9.126, 8.83, 7.477], [2.553, 6.161, 12.083], [10.117, 4.784, 8.201], [3.852, 3.66, 6.488], [1.049, 8.034, 7.544], [3.631, 2.226, 10.358], [8.272, 7.332, 5.476], [5.706, 0.946, 8.046], [7.334, 2.274, 9.613], [0.498, 10.124, 8.758], [5.2, 6.271, 7.103], [8.322, 10.027, 5.282], [3.523, 3.583, 8.048], [0.836, 0.791, 9.778], [2.041, 4.648, 11.833], [8.437, 3.878, 11.555], [9.004, 9.284, 11.836], [2.605, 4.09, 5.576], [10.39, 8.672, 8.479], [3.324, 1.043, 12.97], [9.204, 6.471, 11.751], [7.321, 2.729, 11.197], [8.599, 0.198, 11.12], [9.618, 4.934, 11.338], [1.323, 4.971, 5.95], [8.034, 4.657, 5.673], [4.728, 7.453, 6.097], [4.507, 6.543, 8.55], [7.152, 0.854, 8.797], [3.943, 8.838, 6.393], [2.499, 7.72, 10.015], [4.949, 4.838, 6.398], [10.024, 4.849, 9.771], [9.481, 3.463, 7.497], [6.614, 1.457, 5.6], [8.233, 0.871, 7.578], [0.058, 4.29, 5.211], [7.624, 10.23, 9.862], [10.735, 9.922, 17.183], [3.888, 7.912, 9.22], [1.112, 4.947, 7.579], [1.286, 8.006, 5.931], [9.934, 1.014, 10.596], [1.968, 0.357, 10.844], [4.82, 10.1, 5.966], [6.773, 6.34, 7.364], [5.882, 3.345, 11.5], [9.987, 7.89, 9.798], [9.26, 3.594, 5.88], [5.319, 1.043, 6.456], [2.682, 3.018, 9.33], [5.071, 8.204, 10.282], [3.396, 0.98, 11.384], [9.29, 6.03, 7.562], [9.034, 8.709, 5.852], [0.013, 8.662, 5.203], [8.076, 6.075, 6.48], [2.578, 8.879, 5.542], [1.52, 6.485, 5.454], [8.101, 0.973, 5.955], [6.035, 9.01, 12.734], [2.312, 7.682, 11.64], [9.819, 7.939, 11.406], [0.806, 8.112, 12.057], [3.565, 8.89, 7.972], [4.25, 2.17, 6.06], [5.472, 0.222, 14.843], [6.501, 6.64, 13.915], [7.385, 5.045, 22.936], [9.87, 3.195, 16.435], [4.673, 5.282, 23.036], [3.449, 0.634, 14.923], [9.656, 1.389, 18.153], [1.452, 9.982, 19.496], [9.278, 7.783, 18.588], [4.789, 1.379, 23.075], [8.697, -0.07, 23.078], [7.765, 1.319, 11.98], [7.716, 3.549, 19.752], [7.312, 8.411, 17.769], [3.068, 0.464, 17.087], [7.454, 6.972, 22.249], [1.891, 3.238, 21.466], [5.751, 6.995, 23.468], [0.471, 3.162, 23.055], [8.852, 0.897, 20.726], [3.449, 8.608, 12.297], [10.784, 5.067, 16.24], [7.004, 3.363, 14.481], [7.396, 5.26, 15.088], [2.607, 3.253, 19.622], [1.364, 3.89, 15.037], [10.047, 8.752, 22.871], [7.077, 1.858, 17.066], [3.271, 4.858, 18.84], [3.828, 2.523, 15.283], [8.454, 3.053, 17.995], [8.513, 7.73, 23.642], [8.8, 5.855, 21.104], [9.663, 4.782, 22.629], [6.18, 1.629, 21.642], [10.361, 1.24, 16.079], [3.203, 1.788, 21.993], [5.383, 5.069, 21.221], [3.908, 5.336, 15.059], [2.819, 4.694, 22.472], [3.468, 10.171, 23.235], [8.972, 8.686, 21.16], [6.875, 3.55, 21.487], [5.481, 8.886, 18.284], [3.799, 9.2, 20.849], [2.974, 3.773, 12.803], [10.746, 6.442, 23.115], [4.662, 8.609, 22.705], [7.016, 1.51, 15.162], [3.101, 6.852, 16.125], [5.12, 3.329, 23.55], [5.981, -0.31, 23.195], [8.508, 2.969, 22.534], [9.252, 5.688, 15.134], [5.086, 4.135, 18.337], [9.653, 10.198, 19.287], [2.076, 5.293, 17.353], [9.874, 1.474, 22.412], [7.764, 9.936, 18.972], [0.695, 0.024, 23.022], [1.382, 0.535, 14.964], [5.987, 8.464, 14.694], [7.317, -0.211, 21.569], [4.007, 8.09, 19.179], [2.938, 6.475, 20.027], [3.366, 7.022, 22.931], [2.176, -0.108, 21.502], [4.066, 8.383, 15.233], [1.783, 6.5, 21.724], [6.288, 8.443, 21.302], [0.846, 1.486, 20.982], [0.601, 4.873, 21.064], [1.325, 8.468, 21.838], [7.1, 6.438, 18.993], [5.165, 4.756, 9.988], [4.816, 1.886, 17.745], [6.491, 6.734, 16.448], [0.457, 4.526, 12.146], [7.297, 4.484, 16.99], [6.074, 5.524, 17.791], [7.389, 9.131, 15.947], [4.441, 6.466, 17.905], [9.651, 4.996, 18.269], [3.026, 3.905, 14.584], [5.649, 5.109, 12.702], [1.881, 9.907, 17.786], [0.898, 8.854, 14.8], [1.269, 6.819, 15.459], [8.874, 0.881, 14.953], [8.911, 6.203, 19.298], [4.676, 0.062, 11.01], [2.614, 8.297, 17.739]]}, "run_times": ["melt and quench of 2 cells with the learned potential PET-MAD, 64 runs (162 atoms): 2,078 to 6,622 s each on 4 vCPUs (AMD EPYC, Intel Xeon).", "r²SCAN relaxation, 127 runs (162 atoms): 109 to 910 s each on 16 vCPUs (AMD EPYC, Intel Xeon).", "HSE06 single point, 3 runs (162 atoms): 580 to 706 s each on 16 vCPUs (AMD EPYC)."]}